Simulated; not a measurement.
{"formula": "V12Zn3Ga", "space_group": "Pmmm", "property": "plasma frequency and Fermi velocity", "method": {"name": "r²SCAN", "program": "The DFT code and BoltzTraP2 26.3.1", "known_error": "In our tests on 28 metals, its plasma frequencies missed the measured ones by 13% in the median and were mostly too high, most of all in the magnets Fe and FeSn, at 1.7 and 2.6 times the measured."}, "notes": ["BoltzTraP2 interpolated the bands from 690 irreducible k-points. The sums over the Fermi surface are at 300 K, without spin–orbit coupling, averaged over magnetic domains. The plasma frequency is Drude's, unscreened. All electrons are taken to have one mean free path λ, which isn't calculated. Correlations that make electrons heavier are left out.", "These are the figures of the magnetic order that is given, and can change much with that order.", "The remaining notes are on the crystal's structure and ground state.", "r²SCAN can give a metal moments that are too large, or that the real one lacks, and can choose the wrong order."], "caution": "The crystal's structure or ground state is in some doubt; see the notes after the results.", "values": {"plasma_frequency_eV": 1.94, "rms_fermi_velocity_1e5_m_per_s": 1.35, "resistivity_times_mean_free_path_1e-16_ohm_m2": 20.3, "lowest_plasma_frequency_eV": 1.5, "highest_plasma_frequency_eV": 2.38, "resistivity_times_mean_free_path_along_best_axis_1e-16_ohm_m2": 15.8, "resistivity_times_mean_free_path_along_worst_axis_1e-16_ohm_m2": 29.7}, "structure": {"cell": {"a": 4.761, "b": 4.803, "c": 9.582}, "sites": [["V", "2m", 0, 0.2515, 0], ["V", "2n", 0, 0.2504, 0.5], ["V", "2s", 0.5, 0, 0.1245], ["V", "2s", 0.5, 0, 0.3729], ["V", "4x", 0.2514, 0.5, 0.2498], ["Zn", "1f", 0.5, 0.5, 0], ["Zn", "2q", 0, 0, 0.2502], ["Ga", "1h", 0.5, 0.5, 0.5]], "relaxed_in": "r²SCAN", "starting_structure": "a calculated one from the Alexandria database"}, "ground_state": {"method": "r²SCAN", "program": "dft", "energy_above_hull_meV_per_atom": 32, "magnetic_order": "antiferromagnetic"}, "notes_on_the_results": {"notes": ["The plasma frequency is 2.38 eV along a, 1.85 along b and 1.50 along c, with a root mean square of 1.94. On their own k-mesh, these sums have 1.09 states per eV and atom at the Fermi level.", "The resistivity times λ is 15.8 × 10⁻¹⁶ Ω m² along a, 19.7 along b and 29.7 along c, with a harmonic mean of 20.3.", "The remaining notes are on the crystal's structure and ground state.", "In its magnetic order, a distortion shifts atoms by up to 0.09 Å, which is averaged out in the structure that is given."]}, "run_times": {"this_property": ["r²SCAN single point with band energies, 6 runs (16 atoms, 448 k-points, spin-polarised): from 59 s (bands at 95 k-points) to 4.3 min (bands at 320 k-points) on 16 vCPUs, summing to 13 min.", "BoltzTraP2, band interpolation and Boltzmann transport, 3 runs (16 atoms, 24 bands): from 7 s (95 irreducible k-points) to 12 s (690 irreducible k-points) on 4 vCPUs (AMD EPYC), summing to 27 s.", "Together these used 3.6 vCPU-hours."]}}